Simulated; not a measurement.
{"formula": "BaPdWO6", "space_group": "P312", "property": "surface energy and band edges", "of": {"face": "(1 0 -1 0)", "terminations": ["Pd, with 2 O at 0.26 Å beneath it as cut", "BaO2, with W at 1.48 Å beneath it as cut"]}, "method": {"name": "r²SCAN on a slab", "program": "dft"}, "notes": ["The cut breaks 6.7 Ba–O (2.69 Å) and 6.7 Pd–O (2.00 Å) bonds per nm², for the two new faces together.", "The slab's two sides differ, so its energy and stress are their means, and any pair of numbers is in the order of the terminations.", "The slab is bare and stoichiometric. A learned potential (PET-OMat) chose its cut.", "The values leave out spin–orbit coupling.", "The remaining notes are on the crystal's structure and ground state.", "In our tests on compounds of Rh, Ir, Pd, Pt or Au with oxygen or a halogen, the gap in r²SCAN was typically 30 to 50% narrower than HSE06's, which may itself be too wide."], "caution": "Some of these results are doubtful; see the notes after them.", "values": {"mean_surface_energy_J_per_m2": null, "ionisation_energy_eV": null, "electron_affinity_eV": null}, "structure": {"cell": {"a": 5.256, "c": 5.719}, "sites": [["Ba", "1a", 0, 0, 0], ["Pd", "1d", "1/3", "2/3", 0.5], ["W", "1f", "2/3", "1/3", 0.5], ["O", "6l", 0.3895, 0.0112, 0.6897]], "relaxed_in": "r²SCAN", "starting_structure": "a calculated one from the Alexandria database", "slab": {"atoms": 45, "thickness_A": 22.8, "surface_cell": {"a": 5.26, "b": 5.72, "gamma": 90.0}}}, "ground_state": {"method": "r²SCAN", "program": "dft", "energy_above_hull_meV_per_atom": 79, "magnetic_order": "none"}, "notes_on_the_results": {"notes": ["As cut, the slab has an electric field inside, from a polar cut or from charge that passes between its sides, and it wasn't relaxed. Another termination of this face needn't have one. Such a field tilts a slab's levels, and makes its energy depend on its thickness. So its figures are unreliable, and none is given as a value."], "on_the_method": {"known_error": "None applies, since it gives no value."}}, "run_times": {"this_property": ["The learned potential PET-OMat, first guess at the structure, which DFT may not use (9 atoms): 8 s on 4 vCPUs (AMD EPYC).", "The learned potential PET-OMat, screening and relaxations of candidate slabs, 5 runs (at most 128 atoms): from 1.7 min (1 face) to 8.4 min (13 faces) on 16 vCPUs, summing to 20 min.", "r²SCAN single point, 17 runs: from 20 s (54 atoms, 6 k-points, cell with vacuum) to 1.8 min (45 atoms, 110 k-points, cell with vacuum) on 16 vCPUs, summing to 12 min.", "r²SCAN single point, 6 runs: from 18 s (9 atoms, 84 k-points) to 36 s (9 atoms, 288 k-points) on 4 vCPUs (Intel Xeon), summing to 2.6 min.", "r²SCAN relaxation in a fixed cell, 8 runs (cell with vacuum): from 34 s (36 atoms, 6 k-points, 10 steps) to 1.7 min (81 atoms, 9 k-points, 8 steps) on 16 vCPUs, summing to 8.6 min.", "r²SCAN single point with band energies, 4 runs (cell with vacuum): from 92 s (72 atoms, 12 k-points, bands at 18 k-points) to 5.9 min (81 atoms, 16 k-points, bands at 14 k-points) on 16 vCPUs, summing to 11 min.", "r²SCAN single point with band energies, 2 runs (9 atoms, bands at 1 k-point): 11 s (81 k-points) and 11 s (4×4×4 k-mesh) on 4 vCPUs (Intel Xeon).", "HSE06 single point with band energies (9 atoms, 81 k-points, bands at 2 k-points): 12 s on 16 vCPUs (AMD EPYC).", "HSE06 single point, 4 runs (6 k-points, cell with vacuum): from 74 s to 4.2 min (both of those: 54 atoms) on 16 vCPUs, summing to 9.9 min.", "Together these used 17 vCPU-hours.", "These runs were for 6 cuts of its faces together."]}}